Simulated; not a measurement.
{"defect": "a vacancy of O", "place": "8.0 Å from the electrode's outer plane at interface 2, in the amorphous HfO₂", "stack": "amorphous HfO₂ between TiN(001) electrodes with 5.2 more O per nm²", "series": ["A vacancy of O, in a stack of amorphous HfO₂ between TiN(001) electrodes with 5.2 more O per nm², by its depth"], "model": "The clean cell has 301 atoms and an area of 116 Å², with sides of 10.8 and 10.8 Å. It repeats the electrode and the oxide with no vacuum, so it's a shorted capacitor with two interfaces, whose outer planes of metal are 20.0 Å apart. The electrode is 5 atomic planes of rock-salt TiN(001). It has r²SCAN's lattice. The oxide has 6 O atoms beyond its formula for each interface. So thin a glass lies partly in layers along the electrodes. In r²SCAN this glass's bands lie about 0.3 eV higher in its middle than near its faces, which a charged defect feels, and which the given edges average out. The learned potential PET-MAD melted the oxide and cooled it over 19 ps to its bulk's density, with springs that kept the electrode whole and the layers from mixing. r²SCAN took the lowest of 3 such stacks, tried 14 local disturbances on it (none of the last round lowered it by over 0.06 eV), and relaxed its atoms and period. It is one model, and a real interface has many structures. A barrier comes from a straight line through the oxide's inner potentials, extended towards the metal, though in a glass they can bend. ", "method": "Plane-wave PAW DFT, with waves that fade out about a cutoff of 510 eV and end at 561, a shifted 2×2×1 k-mesh and 0.2 eV of Gaussian smearing, extrapolated to none. The meta-GGA r²SCAN and the screened hybrid HSE06 each relaxed all the atoms, and the meta-GGA LAK is a single point on r²SCAN's structures. Each functional's last run had a search for lower electronic states, and a free spin unless a note says otherwise. A hybrid gives the oxide the widest gap of these, and is the least suited to the metal. The learned potential PET-MAD relaxed 11 starts at this site. r²SCAN relaxed 2 of the resulting forms and the unrelaxed site, and then the lowest with its ions moved as for a higher and a lower charge. HSE06 began from r²SCAN's lowest, from any near rival of another charge, from the unrelaxed site, and with those moves if a level lay near the Fermi level. Before r²SCAN's lowest form was chosen, another learned potential relaxed 64 distortions of the best so far, which gave no new form to try. The lattice is the clean stack's. Every formation energy includes r²SCAN's step to a 4×4×1 mesh, which is +0.12 eV. The oxide's band edges are its bulk's in the same functional, lined up by the potential at its inner atoms. A glass's lie in the tails of its bands. The cell is neutral, so any charge on the defect comes from the electrodes, whose Fermi level sets it. Every value is for this cell's 8.6 × 10¹³ defects per cm², with no correction to a lone defect. Inside the oxide that density favours smaller charges, lowers a positive defect's levels and raises a negative one's. No value has vibrations or temperature.", "known_errors": "Against 10 measured barriers for electrons, in stacks with stoichiometric interfaces, HSE06 was 1.34 eV off on average (42% of their size), mostly too low. That failed our check, as it did no better between like cases than predicting no change. Against 8 measured barriers for electrons, in stacks with oxidised interfaces, HSE06 was 0.80 eV off on average (25% of their size), mostly too low. That failed our check, as it did no better between like cases than predicting no change. A defect's shift of the barrier had the measured sign in 9 of 9 cases in HSE06, as a median over sites, though 7 of those medians were under 0.1 eV. No formation energy or size of a shift was checked. Where this model's barriers differ from a real gate's, a defect inside the oxide can take another charge there, and its energy differs by about its charge times that. In r²SCAN, doubling the cell's area (at one k-point) lowered the formation energies of charged defects inside the oxide by 0.07 to 0.21 eV in HfO₂ (four cases, averaging 3.5% of their mean size) and by 0.4 to 0.5 eV in SiO₂ (three, 23%). It moved two in amorphous Al₂O₃ by −0.1 and +0.7 eV, the second of which had rebuilt the small cell's glass, and two at an interface by up to 0.06 eV. A harder search, from other random starts, agreed within 0.02 eV in 22 of 23 sampled cases, and lowered one O vacancy in a glass by 1.4 eV (23%). Both used only PET-MAD. Further starts from another learned potential lowered 5 of 50 cases by over 0.1 eV, by a median of 0.4 eV (19%) and up to 4.8, and the method says whether this case had those. No search annealed, so a lower form can still be missed, above all in a glass.", "notes": ["It's only metastable here: a relaxation in which the vacancy hopped or its surroundings rebonded gave a lower formation energy, of about 2.50 eV in HSE06 and about 2.64 eV in r²SCAN.", "In r²SCAN the bonding also changed over 5 Å from the defect (O152–Hf256 and O183–Hf273), which is particular to this model, and the bands' shifts include that dipole."], "conventions": "A formation energy exchanges atoms with O₂ molecules. Edges and peaks count from the Fermi level, and the near atoms' places from the defect, with z rising through the oxide from interface 1 to 2. The barrier runs from the Fermi level to the oxide's conduction edge, and HSE06's is for its own relaxed stack. The bands' shift fades towards a far electrode because the two are shorted. A peak is one in the density of Kohn–Sham states on the oxide's atoms near the defect, between −5 and +2.8 eV, and isn't a charge transition level. An orbital of both spins that lay wholly on those atoms would count as two states. The defect's charge state counts from the clean site, and is inferred from the count of electrons, the spin and the electrode's gain of Bader electrons, where those agree. Other charge states are given if they were found within 0.7 eV in r²SCAN, or 0.35 in HSE06. The electrode's gain is a tenth to four fifths of the charge, since the oxide's polarisation offsets part of it, and its outer layer can take part. The energy of moving this site's O atom elsewhere is the vacancy's formation energy plus that of the O in its new place, in a separate cell with r²SCAN's structure, so the two don't interact. A negative scavenging energy means that the electrode's interior would take it. An O that is added at the interface often takes another's site and pushes that one along it or into the oxide, so its energy depends on this model's structure.", "the_site_in_the_clean_stack_in_r²SCAN": [{"atom": "O155", "bonds_angstrom": ["Hf 2.12", "Hf 2.16", "Hf 2.17", "Hf 2.35"], "bader_charge": -1.36}], "formation_energy_eV": {"HSE06": 4.84, "LAK": 5.01, "r²SCAN": 5.01}, "inferred_charge_state": {"HSE06": "+2", "LAK": "+2", "r²SCAN": "+2"}, "scavenging_energies_eV": {"on an inner site of the electrode's N, which is pushed towards the interface or into it": {"HSE06": 5.51, "LAK": 5.64, "r²SCAN": 5.49}}, "moving_its_O_to_the_nearer_interface_eV": {"HSE06": 3.34, "LAK": 3.4, "r²SCAN": 3.34}, "electron_barrier_of_the_clean_interface_eV": {"HSE06": 2.9, "LAK": 2.66, "r²SCAN": 2.6}, "agreement_of_the_functionals": {"formation_energy": "the same sign in all, with a spread of 0.17 eV, or 3% of its mean size"}, "relaxed_structure": {"HSE06": {"bonds_angstrom": {"Hf240": {"O250": 2.03, "O178": 2.08, "O234": 2.12, "O242": 2.14, "O241": 2.16, "O148": 2.38, "O172": 2.74}, "Hf195": {"O190": 2.01, "O148": 2.03, "O229": 2.09, "O249": 2.17, "O231": 2.27, "O243": 2.35, "O242": 2.6}, "Hf177": {"O276": 2.0, "O259": 2.03, "O258": 2.13, "O271": 2.13, "O285": 2.22, "O186": 2.27}, "Hf144": {"O172": 2.07, "O158": 2.08, "O285": 2.11, "O242": 2.12, "O231": 2.15, "O174": 2.24, "O162": 2.24}}, "distances_across_the_vacancy_angstrom": {"Hf240–Hf195": {"now": 3.56, "clean": 3.15}, "Hf195–Hf144": {"now": 3.84, "clean": 3.29}, "Hf240–Hf144": {"now": 3.46, "clean": 3.33}, "Hf177–Hf144": {"now": 3.79, "clean": 3.56}, "Hf195–Hf177": {"now": 4.21, "clean": 3.72}, "Hf240–Hf177": {"now": 4.43, "clean": 4.03}}, "new_bonds_between_host_atoms_angstrom": {"Hf195–O249": 2.17}, "broken_bonds_angstrom": {"O152–Hf218": 3.05}, "largest_move_of_a_host_atom_angstrom": {"within 5 Å": 0.53, "beyond": 0.33}, "near_atoms_angstrom": {"O231": [1.74, -0.82, -0.84], "O242": [-0.4, -0.62, -2.04], "Hf240": [-2.0, 0.43, -1.09], "Hf177": [0.92, -0.13, 2.2], "O285": [0.26, -2.03, 1.26], "Hf144": [0.15, -2.27, -0.83], "O250": [-1.43, 2.08, -0.05], "Hf195": [1.41, 1.23, -1.75], "O259": [-0.9, 0.74, 2.41], "O186": [1.19, 1.98, 1.42], "O148": [-0.46, 1.7, -2.39], "O241": [-3.01, -0.41, 0.62], "O172": [-1.92, -2.31, -0.99], "O258": [2.83, -0.81, 1.54], "Hf168": [-0.16, 3.38, 0.98], "O229": [3.1, 1.58, -0.58], "O243": [1.05, 3.33, -0.75], "O190": [1.84, 0.21, -3.43], "O174": [1.88, -3.52, -0.16], "O276": [0.7, -1.22, 3.86], "O234": [-3.04, -0.34, -2.78], "O158": [0.69, -3.32, -2.54], "O178": [-3.78, 1.47, -1.29], "O271": [2.27, 0.66, 3.64], "O162": [-0.37, -4.4, -0.32], "O249": [2.39, 2.66, -3.05]}}, "r²SCAN": {"bonds_angstrom": {"Hf240": {"O250": 2.03, "O178": 2.08, "O242": 2.13, "O234": 2.13, "O241": 2.15, "O148": 2.38, "O172": 2.73}, "Hf195": {"O190": 2.03, "O148": 2.04, "O229": 2.08, "O249": 2.17, "O231": 2.25, "O243": 2.29, "O242": 2.68}, "Hf177": {"O276": 2.0, "O259": 2.04, "O258": 2.14, "O271": 2.14, "O285": 2.21, "O186": 2.24}, "Hf144": {"O172": 2.07, "O158": 2.08, "O285": 2.1, "O242": 2.11, "O231": 2.16, "O174": 2.25, "O162": 2.25}}, "distances_across_the_vacancy_angstrom": {"Hf240–Hf195": {"now": 3.56, "clean": 3.16}, "Hf195–Hf144": {"now": 3.86, "clean": 3.31}, "Hf240–Hf144": {"now": 3.43, "clean": 3.31}, "Hf177–Hf144": {"now": 3.75, "clean": 3.56}, "Hf195–Hf177": {"now": 4.15, "clean": 3.71}, "Hf240–Hf177": {"now": 4.4, "clean": 4.02}}, "new_bonds_between_host_atoms_angstrom": {"O152–Hf256": 2.66, "O183–Hf273": 2.51, "Hf195–O249": 2.17}, "broken_bonds_angstrom": {"O152–Hf218": 3.23}, "largest_move_of_a_host_atom_angstrom": {"within 5 Å": 0.63, "beyond": 0.42}}}, "electrons": {"HSE06": {"oxide_edges_nearest_the_defect_in_the_clean_stack_eV": {"valence": -2.73, "conduction": 2.82}, "those_edges_as_the_layer_of_defects_shifts_them_eV": {"valence": -3.41, "conduction": 2.15}, "peaks_that_it_adds_in_that_gap": [{"eV": 1.54, "state": "empty", "states_on_the_near_atoms": 1.6, "mostly_on": ["Hf240"]}], "bader_electrons_gained_by_the_electrode": 0.7, "bader_charges": {"Hf240": 2.75, "Hf195": 2.76, "Hf177": 2.78, "Hf144": 2.71}, "their_changes_from_the_clean_stack": {"Hf240": -0.03, "Hf195": 0.0, "Hf177": -0.04, "Hf144": -0.02}, "spin_on_the_near_atoms_muB": 0.0, "shift_of_the_oxide's_bands_eV_by_distance_from_that_interface": {"4 Å": -0.34, "7 Å": -0.63, "11 Å": -0.67, "14 Å": -0.5, "16 Å": -0.32}}, "LAK": {"oxide_edges_nearest_the_defect_in_the_clean_stack_eV": {"valence": -2.0, "conduction": 2.58}, "those_edges_as_the_layer_of_defects_shifts_them_eV": {"valence": -2.66, "conduction": 1.92}, "peaks_that_it_adds_in_that_gap": [{"eV": 1.29, "state": "empty", "states_on_the_near_atoms": 1.6, "mostly_on": ["Hf240"]}], "bader_electrons_gained_by_the_electrode": 0.69, "bader_charges": {"Hf240": 2.74, "Hf195": 2.76, "Hf177": 2.78, "Hf144": 2.72}, "their_changes_from_the_clean_stack": {"Hf240": -0.04, "Hf195": 0.0, "Hf177": -0.04, "Hf144": -0.02}, "spin_on_the_near_atoms_muB": 0.0, "shift_of_the_oxide's_bands_eV_by_distance_from_that_interface": {"4 Å": -0.34, "7 Å": -0.61, "11 Å": -0.67, "14 Å": -0.48, "16 Å": -0.3}}, "r²SCAN": {"oxide_edges_nearest_the_defect_in_the_clean_stack_eV": {"valence": -1.92, "conduction": 2.52}, "those_edges_as_the_layer_of_defects_shifts_them_eV": {"valence": -2.56, "conduction": 1.88}, "peaks_that_it_adds_in_that_gap": [{"eV": 1.31, "state": "empty", "states_on_the_near_atoms": 1.6, "mostly_on": ["Hf240", "Hf144"]}], "bader_electrons_gained_by_the_electrode": 0.68, "bader_charges": {"Hf240": 2.69, "Hf195": 2.71, "Hf177": 2.73, "Hf144": 2.67}, "their_changes_from_the_clean_stack": {"Hf240": -0.04, "Hf195": 0.0, "Hf177": -0.04, "Hf144": -0.02}, "spin_on_the_near_atoms_muB": 0.0, "shift_of_the_oxide's_bands_eV_by_distance_from_that_interface": {"4 Å": -0.33, "7 Å": -0.6, "11 Å": -0.65, "14 Å": -0.46, "16 Å": -0.29}}}, "run_times": ["search of the defect's forms with the learned potential PET-MAD, 5 runs (300 to 302 atoms): 137 to 544 s each on 16 vCPUs (AMD EPYC).", "relaxation with r²SCAN, 18 runs (300 to 302 atoms): 154 to 920 s each on 16 vCPUs (AMD EPYC, Intel Xeon).", "single point with r²SCAN, 12 runs (300 to 302 atoms): 286 to 1,299 s each on 32 vCPUs (AMD EPYC).", "relaxation with r²SCAN, 5 runs (300 atoms): 634 to 2,363 s each on 32 vCPUs (AMD EPYC).", "relaxations with a learned potential, and not DFT, 5 runs (300 to 302 atoms): 9 to 15 s each on one shared H100.", "single point with HSE06, 6 runs (300 to 302 atoms): 195 to 475 s each on one H200.", "relaxation with HSE06, 3 runs (300 to 301 atoms): 44 to 74 s each on one H200.", "relaxation with HSE06, 2 runs (300 atoms): 334 to 381 s each on one H100.", "single point with LAK, 6 runs (300 to 302 atoms): 704 to 1,753 s each on 32 vCPUs (AMD EPYC).", "survey of an interstitial's places with the learned potential PET-MAD, 2 runs (302 atoms): 104 to 231 s each on 16 vCPUs (AMD EPYC, Intel Xeon).", "single point with PBEsol, 5 runs (300 to 302 atoms): 621 to 1,017 s each on 32 vCPUs (AMD EPYC).", "single point with HSE06 (302 atoms): 306 s on one H100."]}